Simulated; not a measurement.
{"formula": "CuScSb2S5", "space_group": "Cmc2_1", "property": "refractive index and optical absorption", "method": {"name": "r²SCAN+rVV10 by independent particles, moved to HSE06's gap, without excitons, local fields, phonons or spin–orbit coupling", "program": "dft", "known_error": "In our tests on 54 crystals with direct gaps over 1.2 eV, it missed the refractive index measured below the gap by 3% on average, while Abbe numbers were about a quarter too high, and absorption near the edge was often only half the measured."}, "notes": ["Local fields would lower the index and the absorption most for light polarised perpendicular to its layers. In our tests on four layered semiconductors, that index less the one within the layers was 0.2 to 0.6 too high, so a large birefringence may be half the real one, and a small one many times too small or of the wrong sign. If p, d or f levels of Sb form a band edge, spin–orbit coupling mixes them, which can brighten a weak or forbidden transition, though not one that parity forbids, and can shrink the spread between polarisations.", "The onsets share the error of HSE06's gap. In our tests on 80 compounds of Cu or Ag, HSE06 missed the measured gap by 0.35 eV on average, and was usually too narrow.", "The remaining notes are on the crystal's structure and ground state.", "r²SCAN+rVV10 puts Cu's and Ag's filled d levels too high, so such a compound's gap is typically 0.6 to 1.1 eV too narrow, and can close."], "caution": "Some of these results are doubtful; see the notes after them.", "values": {"refractive_index_at_long_wavelengths": 3.01, "electronic_permittivity": 9.04, "refractive_index_at_589_nm": 3.44, "refractive_index_at_589_nm_by_polarisation": {"along a": 3.58, "along b": 3.31, "along c": 3.43}, "birefringence_at_long_wavelengths": 0.201, "birefringence_at_589_nm": 0.27, "abbe_number": null, "onset_of_direct_absorption_at_1_per_μm_eV": 1.85, "onset_above_band_gap_eV": 0.27, "onset_of_direct_absorption_at_10_per_μm_eV": 2.66, "direct_absorption_at_589_nm_per_μm": 2.4, "efficiency_of_an_ideal_solar_cell_0.5_μm_thick_by_direct_absorption_percent": 21.3}, "structure": {"cell": {"a": 3.777, "b": 17.925, "c": 11.718}, "sites": [["Cu", "4a", 0, 0.0737, 0], ["Sc", "4a", 0, 0.2997, 0.4495], ["Sb", "4a", 0, 0.3491, 0.7845], ["Sb", "4a", 0, 0.4123, 0.1866], ["S", "4a", 0, 0.0058, 0.163], ["S", "4a", 0, 0.1524, 0.4346], ["S", "4a", 0, 0.189, 0.0922], ["S", "4a", 0, 0.2115, 0.795], ["S", "4a", 0, 0.4412, 0.395]], "relaxed_in": "r²SCAN+rVV10", "starting_structure": "a calculated one from the Alexandria database"}, "ground_state": {"method": "r²SCAN+rVV10", "program": "dft", "energy_above_hull_meV_per_atom": 16, "magnetic_order": "none"}, "notes_on_the_results": {"notes": ["Every transition is moved up by 0.62 eV, which makes the least direct gap 1.59 eV, as in HSE06. That is also its band gap, to within 0.02 eV.", "The transition across r²SCAN+rVV10's least direct gap, at Γ, is forbidden or nearly so: its Kane energy 2|p|²/m is under 0.01 eV. The first transition at that point whose mean Kane energy is 1 eV or more lies 1.03 eV higher.", "Some polarisation reaches 1 per μm at 1.78 eV, and at 1.96 eV all of them do, a spread of 0.18 eV. By axis, it is first reached at 1.96 eV along a, 1.78 eV along b and 1.82 eV along c.", "Up to 9 eV, the mean ε₂, smoothed, has a peak of 13 at 3.7 eV.", "Light of 589 nm lies above the direct gap, so the index there is the real part of a complex one, which we haven't tested and which can change fast with the wavelength. The mean index rises by 0.3986 from 656 to 486 nm, for an Abbe number of 6.1, which doesn't count, since the crystal absorbs at or near those wavelengths.", "Sunlight (AM1.5G) offers 26.3 mA/cm² above the band gap of 1.58 eV, of which a film 500 nm thick on a mirror, with no reflection at its front, absorbs 18.2. With only the radiative loss of a perfect absorber with that gap, a film's efficiency would be 21.3%."]}, "run_times": {"this_property": ["HSE06 single point with band energies (18 atoms, 60 k-points, bands at 4 k-points): 46 s on 32 vCPUs (AMD EPYC).", "r²SCAN+rVV10 single point with independent-particle optics (18 atoms, 80 k-points, 85 empty bands): 21 min on 4 vCPUs (AMD EPYC).", "r²SCAN+rVV10 single point with independent-particle optics (18 atoms, 80 k-points, 1 k-point for the optics, 36 empty bands): 28 s on 16 vCPUs (AMD EPYC).", "Together these used 1.9 vCPU-hours."]}}